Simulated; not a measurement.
{"property": "core-level binding energies and their shifts (XPS)", "surface": "bare TiN(100)", "species": "N2O (nitrous oxide), after a reaction on the surface. It is split into N2 (bonded to the surface's Ti) and O (bonded to the surface's Ti). Within the adsorbate 1 N–O bond opened. Within the slab 1 Ti–N bond opened.", "structure_from": "r²SCAN+rVV10 in our DFT code relaxed it, after a search with a learned potential. That search was for the whole adsorbate and met this product on the way, so other products may lie lower, and the barrier to it wasn't calculated. In that functional it lies at -4.28 eV from the clean slab and the free adsorbate.", "series": ["Core levels of the products of the adsorption of oxidants on bare TiN(100), changing the oxidant", "Core levels of the products of the adsorption of N2O on the metals, nitrides and oxides that meet in selective deposition, changing the surface"], "slab": "The slab was cut from the bulk crystal, with 4 atomic layers. The lowest 2 are held at the bulk's places. Here its cell has 52 Ti, 54 N and O in all, on 1.16 nm², which makes 0.86 of the added species per nm².", "definition": "A binding energy is the energy that takes one electron out of that atom's core shell, with the other electrons relaxed and the nuclei held, as in the main line of an X-ray photoelectron spectrum (XPS). It counts from the Fermi level. For a shift from a gas, the clean face's work function is added. A shift is this line less the other, so that a positive one is a higher binding energy. Its initial-state part is the change in the depth of the shell's Kohn–Sham level without a hole, and its final-state part is the rest, which is negative where the hole is better screened. Satellites, multiplets and vibrations are left out.", "method": "Plane-wave PAW DFT in VASP 6.6.1, in r²SCAN, RPBE and PBEsol, all on that one structure, with a cutoff of 450 eV, real-space projectors, Gaussian smearing of 0.15 eV, a Γ-centred 3×3 mesh, and the Coulomb kernel cut off across the vacuum. The PAW files are Ti_sv, N_GW and O. Each energy is the difference of two self-consistent total energies, with and without the hole (ΔSCF). The hole is spherical and has no spin, and the rest of the core is frozen. The runs have no spin. The electron goes to the Fermi level. Our own classical correction, for a charge and its mirror image with the calculated dipole, takes out the repulsion of the hole's periodic images. Charges are Bader's, from critic2, and count the hole's own. They're only a rough guide to a shift, since a hole makes its atom's basin swell, and the border between two atoms of one element moves easily. So a species' gain of Bader electrons overstates what the hole draws from the slab, most of all where its atom is bonded to the surface. A bond here is a distance within about 0.4 Å of the sum of two covalent radii.", "scale": "The calculation gives only differences, so each functional is made to match one measured line of each element, which no shift depends on: O 1s at 539.9 eV in H2O gas (as given by Ozaki et al., 2016); N 1s at 405.52 eV in NH3 gas (as given by Jana and Herbert, 2023); Ti 2p3/2 at 453.8 eV from the Fermi level in titanium (as given by the X-Ray Data Booklet).", "known_errors": "Our lab check was on faces of metals, clean and with atoms or small molecules. r²SCAN missed 19 measured shifts of the substrate's own top atoms by 0.07 eV on average, or 20% of their mean size (RPBE by 0.06 eV and PBEsol by 0.06 eV), and by 0.1 at most, and had the right sign in 15 of the 15 of 0.2 eV or more. It missed 34 binding energies by 0.20 eV on average, or 0.05% (RPBE by 0.26 eV and PBEsol by 0.27 eV), and by 0.7 at most. In a change of those from one species or surface to another it missed by 0.29 eV, or 23% of the changes' mean size. That met our own marks. It had no case like this one, with such a species on this sort of substrate, so these values' errors may be larger. The scale of Ti is set in a metallic crystal, and carries over to other materials less well. On such scales r²SCAN's binding energies of gases were off from measurements by -0.1 to +0.1 eV for Sn, -1.2 to -0.3 eV for Ti, -1.1 to -0.3 eV for Cr, +0.3 to +0.4 eV for Fe and +0.2 to +0.9 eV for Co (at most 0.3%), and no other element was tested. A distance between such a line and another element's has that error too, and shifts between like compounds should be surer. On the molecules by which we chose the PAW files, r²SCAN's shifts differed on average from those of all-electron PySCF, whose whole core relaxes, by 0.03 eV for O (2%; 8 molecules; 0.05 eV in the final-state part alone), 0.04 eV for N (1%; 8 molecules; 0.02 eV in the final-state part alone) and 0.09 eV for Ti (3%; 3 molecules; 0.10 eV in the final-state part alone). In tests on Al, Cu or Ru, a line moved by 0.02 eV on average and 0.07 at most with the holes twice as far apart, at the same coverage (6 holes, in PBEsol); by 0.01 eV on average and 0.02 at most with a finer k-mesh (6 holes, in PBEsol); by 0.04 eV on average and 0.14 at most with a cutoff of 600 eV and exact projectors (6 holes, in r²SCAN). At the top of a tall species the holes' distance moved one by 0.11 eV. No thicker slab of a metal was tested. No shift of a surface species from a free molecule was checked against measurements, and such a one also has the error of the face's vacuum level. The lines are for this coverage, and include the field of the species in the other cells. In three PBEsol tests outside metals, a quarter of the coverage moved a line by 0.14 to 0.37 eV, or 14 to 27% of the species' change to the vacuum level. A line also depends on its structure: bonds 0.02 Å shorter moved one molecule's Hf 4f by 0.22 eV.", "substrate": {"about": "Its own lines are of a hole in a supercell of 128 atoms of the bulk crystal, at the slab's calculated lattice. The scales' crystals have lattices of their own, so even a pure metal's line can differ a little from the one that sets its scale.", "binding_energy_eV": {"Ti 2p3/2": {"r²SCAN": 454.73, "RPBE": 454.75, "PBEsol": 454.76}, "N 1s": {"r²SCAN": 397.22, "RPBE": 397.22, "PBEsol": 397.43}}, "clean_face's_work_function_eV": {"r²SCAN": 2.71, "RPBE": 2.63, "PBEsol": 2.91}, "work_function_with_the_species_in_r²SCAN_eV": 3.64}, "lines": [{"line": "O 1s", "atom": "O1", "which_is": "O, bonded to Ti of the surface", "atoms_like_it_with_itself": 1, "bond_lengths_ang": {"surface Ti": [1.64]}, "height_over_the_clean_face's_outermost_heavy_atom_ang": 2.1, "binding_energy_eV": {"r²SCAN": 528.95, "RPBE": 528.96, "PBEsol": 529.08}, "shifts": [{"from": "free N2O's O bonded to N", "eV": {"r²SCAN": -10.15, "RPBE": -10.05, "PBEsol": -9.83}, "initial-state_part_in_r²SCAN_eV": -5.48, "final-state_part_in_r²SCAN_eV": -4.67}], "in_r²SCAN": {"bader_charge_without_and_with_the_hole_e": [-0.96, -0.63], "species'_gain_of_bader_electrons_with_the_hole": 0.73, "correction_for_the_hole's_images_already_included_eV": -0.01}}, {"line": "N 1s", "atom": "N2", "which_is": "N in N2, bonded to N, and to Ti of the surface", "atoms_like_it_with_itself": 1, "bond_lengths_ang": {"N": [1.1], "surface Ti": [2.21]}, "height_over_the_clean_face's_outermost_heavy_atom_ang": 2.1, "binding_energy_eV": {"r²SCAN": 400.4, "RPBE": 400.14, "PBEsol": 400.34}, "shifts": [{"from": "the substrate's own line", "eV": {"r²SCAN": 3.18, "RPBE": 2.92, "PBEsol": 2.91}, "initial-state_part_in_r²SCAN_eV": 3.08, "final-state_part_in_r²SCAN_eV": 0.1}, {"from": "free N2O's N bonded to N", "eV": {"r²SCAN": -5.41, "RPBE": -5.5, "PBEsol": -5.22}, "initial-state_part_in_r²SCAN_eV": -0.3, "final-state_part_in_r²SCAN_eV": -5.11}], "in_r²SCAN": {"bader_charge_without_and_with_the_hole_e": [-0.37, -0.82], "species'_gain_of_bader_electrons_with_the_hole": 1.04, "correction_for_the_hole's_images_already_included_eV": 0.0}}, {"line": "N 1s", "atom": "N3", "which_is": "N in N2, bonded to N", "atoms_like_it_with_itself": 1, "bond_lengths_ang": {"N": [1.1]}, "height_over_the_clean_face's_outermost_heavy_atom_ang": 3.2, "binding_energy_eV": {"r²SCAN": 399.8, "RPBE": 399.6, "PBEsol": 399.72}, "shifts": [{"from": "the substrate's own line", "eV": {"r²SCAN": 2.58, "RPBE": 2.38, "PBEsol": 2.29}, "initial-state_part_in_r²SCAN_eV": 2.84, "final-state_part_in_r²SCAN_eV": -0.26}, {"from": "free N2O's N bonded to N", "eV": {"r²SCAN": -6.01, "RPBE": -6.05, "PBEsol": -5.84}, "initial-state_part_in_r²SCAN_eV": -0.53, "final-state_part_in_r²SCAN_eV": -5.48}], "in_r²SCAN": {"bader_charge_without_and_with_the_hole_e": [0.24, -0.66], "species'_gain_of_bader_electrons_with_the_hole": 1.09, "correction_for_the_hole's_images_already_included_eV": 0.0}}, {"line": "Ti 2p3/2", "atom": "Ti4", "which_is": "surface Ti bonded to 5 N, and to N of the species", "atoms_like_it_with_itself": 1, "bond_lengths_ang": {"N": [2.08, 2.13, 2.13, 2.13, 2.13], "species N": [2.21]}, "height_over_the_clean_face's_outermost_heavy_atom_ang": -0.1, "binding_energy_eV": {"r²SCAN": 454.73, "RPBE": 454.74, "PBEsol": 454.75}, "shifts": [{"from": "the substrate's own line", "eV": {"r²SCAN": 0.0, "RPBE": -0.02, "PBEsol": -0.01}, "initial-state_part_in_r²SCAN_eV": 0.03, "final-state_part_in_r²SCAN_eV": -0.03}], "in_r²SCAN": {"bader_charge_without_and_with_the_hole_e": [1.83, 1.47], "correction_for_the_hole's_images_already_included_eV": 0.0}}, {"line": "Ti 2p3/2", "atom": "Ti5", "which_is": "surface Ti bonded to 5 N, and to O of the species", "atoms_like_it_with_itself": 1, "bond_lengths_ang": {"N": [2.18, 2.18, 2.2, 2.2, 2.63], "species O": [1.64]}, "height_over_the_clean_face's_outermost_heavy_atom_ang": 0.5, "binding_energy_eV": {"r²SCAN": 455.1, "RPBE": 455.03, "PBEsol": 454.99}, "shifts": [{"from": "the substrate's own line", "eV": {"r²SCAN": 0.37, "RPBE": 0.28, "PBEsol": 0.23}, "initial-state_part_in_r²SCAN_eV": -0.53, "final-state_part_in_r²SCAN_eV": 0.9}], "in_r²SCAN": {"bader_charge_without_and_with_the_hole_e": [1.99, 1.69], "correction_for_the_hole's_images_already_included_eV": 0.0}}], "agreement_of_the_functionals": {"shifts_whose_sign_they_agree_on": 6, "shifts_whose_sign_they_disagree_on": 0, "other_shifts_within_0.1_eV_of_zero_in_one_or_more": 1, "their_mean_span": "0.22 eV, or 5% of the shifts' mean size"}, "clean_face's_top_atoms'_binding_energies_in_r²SCAN_eV": ["N bonded to 5 Ti, 0.0 Å deep: 396.83", "Ti bonded to 5 N, 0.2 Å deep: 454.80", "N bonded to 6 Ti, 2.2 Å deep: 397.44", "Ti bonded to 6 N, 2.2 Å deep: 454.55"], "structure": {"about": "In Å, with z along the outward normal. The atoms with lines are numbered, and the rest of the species and the slab's nearest atoms follow.", "cell_ang": [[10.77, 0.0, 0.0], [0.0, 10.77, 0.0], [0.0, 0.0, 20.0]], "atoms": ["O1 0.00 0.00 0.00", "N2 1.68 2.52 0.03", "N3 1.70 2.54 1.13", "Ti4 1.67 2.51 -2.18", "Ti5 0.01 0.01 -1.64", "N 1.67 2.51 -4.26", "N 3.76 2.93 -2.12", "N -0.42 2.11 -2.14", "N 1.26 4.60 -2.12", "N 2.11 0.43 -2.14", "N -2.07 -0.39 -2.14", "N 0.43 -2.06 -2.15", "N 0.02 0.03 -4.27", "Ti 2.04 0.45 -4.24", "Ti -0.37 2.06 -4.24", "Ti 1.26 4.55 -4.25", "Ti 3.73 2.92 -4.25", "Ti 3.33 5.00 -2.26", "Ti -0.82 4.18 -2.25", "Ti 4.18 0.85 -2.25", "Ti -1.64 -2.46 -2.26", "Ti 2.50 -1.63 -2.26", "Ti -2.46 1.68 -2.26", "Ti 0.42 -1.99 -4.26", "Ti -2.01 -0.38 -4.26"]}, "run_times": ["the ground state of a slab in VASP, in PBEsol and then RPBE and then r²SCAN (107 atoms): 2,556 s on 16 vCPUs (AMD EPYC).", "a core hole of a slab in VASP, in PBEsol and then RPBE and then r²SCAN, 5 runs (107 atoms): 2,569 to 3,631 s each on 16 vCPUs (AMD EPYC)."]}